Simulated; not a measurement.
{"material": "amorphous Ga₀.₇Si₀.₃O₁.₆₅ on InGaAs₂", "family": "amorphous insulators on silicon, germanium and other cubic channels", "design": {"channel": "InGaAs2", "host": "Ga", "guest": "Si", "share": 0.3, "nitrogen": 0}, "what": "one periodic stack of amorphous Ga₀.₇Si₀.₃O₁.₆₅ and InGaAs₂(001), with two interfaces", "formula": "Ga68In24As40O116Si19", "method": "A stack is periodic, with two abrupt interfaces on InGaAs₂(001), and has no native oxide, interlayer, hydrogen or fixed charge. Both of the channel's faces end in Ga and In. The insulator has just enough extra anions to take the electrons of the faces' cut bonds. The channel is an unstrained, ordered cell of eight atoms, and not a random alloy. The insulator was melted and quenched between the faces by the learned potential PET-MAD, with every mass set to 25 u, under restraints that keep the channel whole, its back bonds free of anions, the anions apart and the film unpolarised. Then r²SCAN relaxed it for up to about eight steps at one k-point, with the channel's inner planes held, and lined up the two sides by the potentials at their atoms. The insulator's edges are medians over 6 cells of the glass alone, which PET-MAD quenched and r²SCAN relaxed. They are from PBE0 with 1/ε∞ of exact exchange, in one snapshot of PET-MAD's zero-point and 300 K vibrations. The channel's edges are HSE06's at r²SCAN's lattice, with the valence edge raised as spin–orbit coupling raises r²SCAN's. The code is our DFT code, but for the channel's lattice and spin–orbit shift and the glass's ε∞, which are VASP's.", "check_against_measurements": {"summary": "This method failed its check, against internal photoemission from one group on 12 channels and photoemission from seven groups on silicon. Between channels, a change in the insulator's conduction edge over the channel's valence edge was 0.68 eV off (root mean square), where 0.5 was allowed and predicting no change gives 0.70. A change of insulator was 0.69 eV off for electrons, against 0.64, and 0.87 for holes, against 0.92. Without silica, both were about twice as far off as predicting no change. Against internal photoemission, the conduction edges of insulators other than silica lay 0.5 eV too low on silicon, on average, and 0.5 eV too high on germanium. Barriers for holes were 0.7 eV too high on average, and Al₂O₃'s and HfO₂'s on silicon 0.9 to 2.3 eV too high. Nine of the alloy channels weren't compared, SiGe among them. The channel's gap, which the barrier for electrons subtracts, is unchecked, as are the density, the permittivity and the bonds.", "properties": {}}, "caveats": ["The potential feels no long-range field, and it sets where the ions near the interface end up, and so the interface's dipole. Melting eight pairs again in r²SCAN moved their mean barriers by up to 0.7 eV, and the standard errors leave that out.", "A stack has a gap if r²SCAN gives it over 0.3 eV at its one k-point. The others are averaged in, and the mean is unsound if they are the majority.", "By our own rule, a cell is partly crystallised if its cations' strongest Bragg peak is over half a perfect crystal's. Glassy ones have 0.15 to 0.4 of it, and some lie between.", "The hybrid's gaps of these glasses can miss those of real films by about 2 eV either way. Silica's is 9.9 eV against a measured 8.9 (Afanas'ev and Stesmans, 2000)."], "this_stack": {"electron_barrier_ev": 1.703, "hole_barrier_ev": 3.807, "r2scan_gap_at_one_k_point_ev": 1.425}, "mean_of_all_stacks": {"electron_barrier_ev": 1.882, "hole_barrier_ev": 3.63, "percent_with_a_gap": 100.0}, "partly_crystallised": false, "strongest_bragg_peak_of_the_cations": 0.165, "mean_atom_of_the_channel_faces": {"bonds_to_insulator_anions": 2.125, "bonds_to_insulator_cations": 0.312, "bonds_along_the_face": 0.0, "share_with_under_four_bonds": 0.0}, "largest_force_left_ev_angstrom": 0.158, "quench_ps": 14.1, "structure_from_learned_potential": {"lattice_angstrom": [[11.782, 0.0, 0.0], [0.0, 11.782, 0.0], [0.0, 0.0, 33.671]], "sites_fractional": [["Ga", 0.0338, 0.0193, 0.4434], ["In", 0.2593, 0.2622, 0.4217], ["Ga", 0.0394, 0.5304, 0.4448], ["In", 0.2852, 0.7805, 0.4355], ["Ga", 0.521, 0.9971, 0.4319], ["In", 0.7367, 0.2127, 0.4352], ["Ga", 0.4852, 0.4747, 0.4274], ["In", 0.7592, 0.7464, 0.4367], ["As", 0.1148, 0.3941, 0.3913], ["As", 0.4002, 0.1235, 0.39], ["As", 0.1219, 0.8799, 0.3961], ["As", 0.3943, 0.6324, 0.3918], ["As", 0.6245, 0.364, 0.3914], ["As", 0.9035, 0.1295, 0.3945], ["As", 0.6341, 0.875, 0.3898], ["As", 0.9026, 0.6267, 0.3966], ["Ga", 0.0026, 0.2601, 0.3499], ["In", 0.2525, 0.0021, 0.3495], ["Ga", 0.0036, 0.7531, 0.3508], ["In", 0.2561, 0.5092, 0.349], ["Ga", 0.5046, 0.2521, 0.3468], ["In", 0.7628, 0.0104, 0.3494], ["Ga", 0.5094, 0.7551, 0.3488], ["In", 0.7603, 0.5055, 0.3516], ["As", 0.1151, 0.125, 0.3062], ["As", 0.385, 0.375, 0.3062], ["As", 0.1151, 0.625, 0.3062], ["As", 0.385, 0.875, 0.3062], ["As", 0.6151, 0.125, 0.3062], ["As", 0.885, 0.375, 0.3062], ["As", 0.6151, 0.625, 0.3062], ["As", 0.885, 0.875, 0.3062], ["Ga", 0.0, 0.0, 0.2624], ["In", 0.25, 0.25, 0.2624], ["Ga", 0.0, 0.5, 0.2624], ["In", 0.25, 0.75, 0.2624], ["Ga", 0.5, 0.0, 0.2624], ["In", 0.75, 0.25, 0.2624], ["Ga", 0.5, 0.5, 0.2624], ["In", 0.75, 0.75, 0.2624], ["As", 0.1151, 0.375, 0.2187], ["As", 0.385, 0.125, 0.2187], ["As", 0.1151, 0.875, 0.2187], ["As", 0.385, 0.625, 0.2187], ["As", 0.6151, 0.375, 0.2187], ["As", 0.885, 0.125, 0.2187], ["As", 0.6151, 0.875, 0.2187], ["As", 0.885, 0.625, 0.2187], ["Ga", 0.0, 0.25, 0.175], ["In", 0.25, 0.0, 0.175], ["Ga", 0.0, 0.75, 0.175], ["In", 0.25, 0.5, 0.175], ["Ga", 0.5, 0.25, 0.175], ["In", 0.75, 0.0, 0.175], ["Ga", 0.5, 0.75, 0.175], ["In", 0.75, 0.5, 0.175], ["As", 0.1151, 0.125, 0.1312], ["As", 0.385, 0.375, 0.1312], ["As", 0.1151, 0.625, 0.1312], ["As", 0.385, 0.875, 0.1312], ["As", 0.6151, 0.125, 0.1312], ["As", 0.885, 0.375, 0.1312], ["As", 0.6151, 0.625, 0.1312], ["As", 0.885, 0.875, 0.1312], ["Ga", 0.9975, 0.0003, 0.0858], ["In", 0.2456, 0.2527, 0.086], ["Ga", 0.9976, 0.5033, 0.0872], ["In", 0.2543, 0.7483, 0.0876], ["Ga", 0.4931, 0.0008, 0.0858], ["In", 0.7529, 0.2465, 0.0862], ["Ga", 0.5011, 0.4968, 0.0888], ["In", 0.7475, 0.7558, 0.0846], ["As", 0.1084, 0.3796, 0.0436], ["As", 0.3713, 0.1212, 0.0414], ["As", 0.1226, 0.8773, 0.0446], ["As", 0.3883, 0.6184, 0.0452], ["As", 0.6089, 0.3696, 0.0454], ["As", 0.8778, 0.12, 0.0376], ["As", 0.6058, 0.8796, 0.0396], ["As", 0.8856, 0.627, 0.0422], ["Ga", 0.9811, 0.2687, 0.9989], ["In", 0.2412, 0.9937, 0.9923], ["Ga", 0.0253, 0.7386, 0.0022], ["In", 0.2481, 0.5054, 0.001], ["Ga", 0.4852, 0.2537, 0.0012], ["In", 0.7032, 0.0355, 0.9939], ["Ga", 0.5126, 0.7244, 0.9995], ["In", 0.7399, 0.4985, 0.004], ["O", 0.3678, 0.1275, 0.7567], ["Si", 0.2914, 0.3396, 0.7127], ["Si", 0.8676, 0.4163, 0.9352], ["O", 0.7534, 0.5468, 0.4957], ["Ga", 0.173, 0.6692, 0.6039], ["O", 0.6122, 0.6649, 0.4546], ["O", 0.7724, 0.0101, 0.7292], ["O", 0.8941, 0.5798, 0.6757], ["O", 0.1623, 0.6875, 0.5507], ["Si", 0.203, 0.0923, 0.4925], ["Si", 0.147, 0.7737, 0.8828], ["O", 0.1085, 0.6447, 0.8848], ["O", 0.6674, 0.9213, 0.6697], ["Ga", 0.1071, 0.1584, 0.9173], ["O", 0.472, 0.4915, 0.8248], ["Si", 0.2245, 0.643, 0.5108], ["Ga", 0.64, 0.9102, 0.7259], ["O", 0.0338, 0.1882, 0.7846], ["Ga", 0.1223, 0.4366, 0.7861], ["O", 0.6453, 0.1595, 0.7932], ["Ga", 0.1245, 0.9585, 0.5488], ["O", 0.7467, 0.895, 0.8556], ["Si", 0.9759, 0.3254, 0.5818], ["Ga", 0.4008, 0.094, 0.7055], ["O", 0.333, 0.9463, 0.7095], ["Ga", 0.3811, 0.4214, 0.5012], ["Ga", 0.3515, 0.8638, 0.5923], ["Si", 0.7415, 0.41, 0.5897], ["O", 0.53, 0.2403, 0.5103], ["Si", 0.5484, 0.7058, 0.5727], ["Ga", 0.3454, 0.8298, 0.6739], ["Ga", 0.3982, 0.8877, 0.5118], ["O", 0.2449, 0.5329, 0.6191], ["O", 0.7461, 0.4843, 0.9398], ["O", 0.906, 0.0152, 0.9201], ["Si", 0.5138, 0.4331, 0.8666], ["O", 0.4981, 0.0264, 0.5245], ["O", 0.8634, 0.7917, 0.4819], ["Ga", 0.7278, 0.8965, 0.585], ["Ga", 0.1628, 0.4011, 0.6369], ["Si", 0.8859, 0.9039, 0.5072], ["O", 0.1201, 0.9594, 0.6027], ["Ga", 0.3827, 0.2273, 0.6274], ["O", 0.2692, 0.7759, 0.6276], ["O", 0.6108, 0.2347, 0.6984], ["Ga", 0.3113, 0.3519, 0.9296], ["Ga", 0.9929, 0.8894, 0.616], ["Ga", 0.9507, 0.5448, 0.7264], ["Si", 0.6548, 0.2775, 0.5253], ["O", 0.4444, 0.9512, 0.8004], ["O", 0.6231, 0.6265, 0.9812], ["O", 0.4688, 0.628, 0.5996], ["O", 0.4039, 0.7376, 0.7966], ["O", 0.3632, 0.9546, 0.9532], ["O", 0.338, 0.1157, 0.4923], ["O", 0.5938, 0.7407, 0.8347], ["Si", 0.7158, 0.7616, 0.8602], ["Ga", 0.7014, 0.238, 0.8389], ["O", 0.5516, 0.0416, 0.7355], ["Ga", 0.6507, 0.0424, 0.5155], ["O", 0.9709, 0.8396, 0.9656], ["Ga", 0.9605, 0.3133, 0.8556], ["Si", 0.6228, 0.5836, 0.4928], ["O", 0.7295, 0.7976, 0.7582], ["Ga", 0.1973, 0.6796, 0.7425], ["O", 0.8636, 0.4047, 0.5619], ["O", 0.5838, 0.6387, 0.5335], ["Si", 0.7095, 0.6685, 0.741], ["O", 0.2519, 0.2177, 0.9078], ["Ga", 0.1033, 0.5686, 0.9306], ["Ga", 0.6407, 0.5984, 0.9274], ["O", 0.2286, 0.4773, 0.9397], ["O", 0.7271, 0.5311, 0.6095], ["O", 0.4072, 0.3542, 0.8849], ["O", 0.651, 0.0314, 0.597], ["O", 0.8327, 0.6164, 0.7555], ["O", 0.4315, 0.7409, 0.9547], ["O", 0.8598, 0.3534, 0.9794], ["Ga", 0.9758, 0.7177, 0.6725], ["Ga", 0.753, 0.274, 0.6768], ["Ga", 0.4053, 0.5209, 0.6308], ["O", 0.3624, 0.3884, 0.4477], ["Si", 0.1189, 0.859, 0.8002], ["O", 0.3082, 0.7473, 0.4951], ["Ga", 0.8164, 0.9831, 0.6759], ["O", 0.9291, 0.1976, 0.5828], ["Ga", 0.3776, 0.8637, 0.7583], ["Ga", 0.4971, 0.0988, 0.7901], ["O", 0.4567, 0.3681, 0.637], ["Ga", 0.9157, 0.2777, 0.7688], ["Si", 0.3745, 0.8391, 0.9279], ["O", 0.1527, 0.964, 0.4882], ["O", 0.8089, 0.6905, 0.8348], ["O", 0.1285, 0.641, 0.9795], ["O", 0.2484, 0.7981, 0.9135], ["O", 0.191, 0.5677, 0.777], ["O", 0.4928, 0.5489, 0.6763], ["O", 0.1134, 0.0163, 0.9436], ["Ga", 0.7946, 0.1359, 0.601], ["O", 0.417, 0.3836, 0.7241], ["O", 0.0641, 0.2553, 0.9545], ["Ga", 0.5121, 0.6261, 0.807], ["O", 0.0029, 0.8008, 0.7843], ["O", 0.6222, 0.3547, 0.8586], ["Ga", 0.8474, 0.4312, 0.5038], ["O", 0.1447, 0.6215, 0.4706], ["O", 0.6413, 0.0727, 0.4604], ["O", 0.4486, 0.8569, 0.8882], ["O", 0.6594, 0.7639, 0.5927], ["O", 0.0614, 0.658, 0.7138], ["O", 0.8157, 0.2466, 0.7295], ["O", 0.4182, 0.9027, 0.4576], ["O", 0.0435, 0.862, 0.8916], ["Ga", 0.582, 0.1108, 0.9184], ["O", 0.0129, 0.3832, 0.6239], ["O", 0.0776, 0.3892, 0.8339], ["O", 0.4471, 0.8873, 0.635], ["O", 0.326, 0.702, 0.7085], ["O", 0.299, 0.5331, 0.5217], ["O", 0.7451, 0.3002, 0.6187], ["O", 0.3359, 0.2954, 0.529], ["Ga", 0.6876, 0.1457, 0.7395], ["O", 0.8528, 0.9601, 0.6084], ["O", 0.9137, 0.0111, 0.4781], ["O", 0.5276, 0.481, 0.4831], ["O", 0.6684, 0.9857, 0.9361], ["O", 0.9345, 0.8702, 0.6711], ["O", 0.5086, 0.8117, 0.7242], ["O", 0.2388, 0.283, 0.6109], ["O", 0.143, 0.1503, 0.4537], ["O", 0.3811, 0.3473, 0.9776], ["O", 0.9699, 0.425, 0.4745], ["O", 0.4653, 0.095, 0.8863], ["O", 0.5327, 0.5338, 0.8979], ["O", 0.8435, 0.2856, 0.8181], ["Ga", 0.8628, 0.7541, 0.7914], ["O", 0.9673, 0.5058, 0.9345], ["O", 0.1837, 0.8026, 0.8373], ["O", 0.2246, 0.1626, 0.828], ["O", 0.2093, 0.8314, 0.763], ["O", 0.034, 0.1613, 0.8649], ["O", 0.7059, 0.1352, 0.8803], ["O", 0.2264, 0.3309, 0.7577], ["O", 0.7407, 0.3124, 0.4886], ["O", 0.696, 0.426, 0.6863], ["Si", 0.093, 0.1241, 0.8215], ["Ga", 0.3676, 0.1988, 0.8696], ["O", 0.2868, 0.9303, 0.5493], ["O", 0.2061, 0.4202, 0.688], ["O", 0.0944, 0.9904, 0.8102], ["O", 0.0764, 0.3474, 0.5504], ["O", 0.4608, 0.1093, 0.6545], ["O", 0.1557, 0.1271, 0.5364], ["Ga", 0.4866, 0.6575, 0.7136], ["O", 0.7565, 0.9315, 0.5296], ["O", 0.8116, 0.1318, 0.6568], ["Ga", 0.5598, 0.9982, 0.6397], ["O", 0.4329, 0.2247, 0.8195], ["Ga", 0.2045, 0.2666, 0.558], ["O", 0.4654, 0.8103, 0.5563], ["Ga", 0.3047, 0.2327, 0.7888], ["Ga", 0.7732, 0.9969, 0.8946], ["Si", 0.4245, 0.1606, 0.5299], ["O", 0.8711, 0.3324, 0.8977], ["Ga", 0.462, 0.8369, 0.8374], ["O", 0.715, 0.1649, 0.5437], ["Ga", 0.537, 0.3813, 0.689], ["O", 0.408, 0.1543, 0.5775], ["O", 0.5878, 0.1723, 0.9696], ["Si", 0.0056, 0.9281, 0.9318], ["O", 0.7059, 0.7197, 0.9046], ["O", 0.647, 0.3843, 0.5553], ["Ga", 0.7405, 0.5573, 0.6622], ["O", 0.033, 0.7269, 0.6218], ["O", 0.5899, 0.6091, 0.757], ["O", 0.3066, 0.2213, 0.6869], ["O", 0.9798, 0.8919, 0.5422], ["O", 0.6878, 0.6734, 0.6937], ["O", 0.99, 0.4166, 0.7524]]}, "structure_after_r2scan": {"lattice_angstrom": [[11.782, 0.0, 0.0], [0.0, 11.782, 0.0], [0.0, 0.0, 33.671]], "sites_fractional": [["Ga", 0.0154, 0.0252, 0.4413], ["In", 0.2549, 0.2545, 0.4249], ["Ga", 0.0351, 0.5288, 0.4462], ["In", 0.2795, 0.7796, 0.4378], ["Ga", 0.5157, 0.9922, 0.4326], ["In", 0.7276, 0.2143, 0.4358], ["Ga", 0.4767, 0.472, 0.4287], ["In", 0.7533, 0.7409, 0.4424], ["As", 0.1121, 0.3892, 0.3936], ["As", 0.3971, 0.1213, 0.3913], ["As", 0.1152, 0.879, 0.3986], ["As", 0.3901, 0.6325, 0.3934], ["As", 0.6184, 0.3647, 0.3924], ["As", 0.8937, 0.1327, 0.3943], ["As", 0.6314, 0.8674, 0.3921], ["As", 0.8974, 0.6271, 0.3988], ["Ga", 0.0032, 0.2591, 0.3496], ["In", 0.2486, 0.998, 0.3505], ["Ga", 0.0011, 0.7518, 0.3516], ["In", 0.2532, 0.5057, 0.3499], ["Ga", 0.5013, 0.2497, 0.3471], ["In", 0.7566, 0.0039, 0.35], ["Ga", 0.5066, 0.7526, 0.349], ["In", 0.7587, 0.5048, 0.3523], ["As", 0.1151, 0.125, 0.3062], ["As", 0.385, 0.375, 0.3062], ["As", 0.1151, 0.625, 0.3062], ["As", 0.385, 0.875, 0.3062], ["As", 0.6151, 0.125, 0.3062], ["As", 0.885, 0.375, 0.3062], ["As", 0.6151, 0.625, 0.3062], ["As", 0.885, 0.875, 0.3062], ["Ga", 0.0, 0.0, 0.2624], ["In", 0.25, 0.25, 0.2624], ["Ga", 0.0, 0.5, 0.2624], ["In", 0.25, 0.75, 0.2624], ["Ga", 0.5, 0.0, 0.2624], ["In", 0.75, 0.25, 0.2624], ["Ga", 0.5, 0.5, 0.2624], ["In", 0.75, 0.75, 0.2624], ["As", 0.1151, 0.375, 0.2187], ["As", 0.385, 0.125, 0.2187], ["As", 0.1151, 0.875, 0.2187], ["As", 0.385, 0.625, 0.2187], ["As", 0.6151, 0.375, 0.2187], ["As", 0.885, 0.125, 0.2187], ["As", 0.6151, 0.875, 0.2187], ["As", 0.885, 0.625, 0.2187], ["Ga", 0.0, 0.25, 0.175], ["In", 0.25, 0.0, 0.175], ["Ga", 0.0, 0.75, 0.175], ["In", 0.25, 0.5, 0.175], ["Ga", 0.5, 0.25, 0.175], ["In", 0.75, 0.0, 0.175], ["Ga", 0.5, 0.75, 0.175], ["In", 0.75, 0.5, 0.175], ["As", 0.1151, 0.125, 0.1312], ["As", 0.385, 0.375, 0.1312], ["As", 0.1151, 0.625, 0.1312], ["As", 0.385, 0.875, 0.1312], ["As", 0.6151, 0.125, 0.1312], ["As", 0.885, 0.375, 0.1312], ["As", 0.6151, 0.625, 0.1312], ["As", 0.885, 0.875, 0.1312], ["Ga", 0.997, 0.001, 0.086], ["In", 0.2469, 0.252, 0.0869], ["Ga", 0.9969, 0.5037, 0.0879], ["In", 0.2534, 0.7492, 0.0881], ["Ga", 0.4927, 0.0013, 0.0861], ["In", 0.7532, 0.246, 0.0865], ["Ga", 0.5001, 0.4976, 0.089], ["In", 0.7465, 0.7568, 0.0854], ["As", 0.1098, 0.3802, 0.0455], ["As", 0.3708, 0.121, 0.0421], ["As", 0.1212, 0.8773, 0.0455], ["As", 0.3863, 0.6193, 0.0458], ["As", 0.6075, 0.3694, 0.0465], ["As", 0.8789, 0.1204, 0.038], ["As", 0.6059, 0.8796, 0.0407], ["As", 0.8846, 0.6278, 0.0439], ["Ga", 0.9829, 0.2719, 0.001], ["In", 0.2385, 0.9952, 0.9937], ["Ga", 0.0217, 0.7388, 0.0037], ["In", 0.2455, 0.506, 0.0022], ["Ga", 0.4844, 0.2545, 0.0024], ["In", 0.7041, 0.0354, 0.9958], ["Ga", 0.5124, 0.7252, 0.0013], ["In", 0.74, 0.499, 0.0064], ["O", 0.3667, 0.1276, 0.756], ["Si", 0.2683, 0.334, 0.7154], ["Si", 0.8646, 0.4212, 0.9367], ["O", 0.7432, 0.5456, 0.4942], ["Ga", 0.168, 0.6659, 0.6052], ["O", 0.6014, 0.694, 0.4692], ["O", 0.7762, 0.0045, 0.7314], ["O", 0.885, 0.5765, 0.6783], ["O", 0.1595, 0.6875, 0.5523], ["Si", 0.1968, 0.0827, 0.4948], ["Si", 0.1501, 0.7738, 0.8866], ["O", 0.1243, 0.6417, 0.8857], ["O", 0.658, 0.9257, 0.6733], ["Ga", 0.101, 0.1553, 0.9184], ["O", 0.4679, 0.491, 0.828], ["Si", 0.2212, 0.6396, 0.5126], ["Ga", 0.6398, 0.9048, 0.7292], ["O", 0.023, 0.1879, 0.7866], ["Ga", 0.1142, 0.4376, 0.7898], ["O", 0.6396, 0.1632, 0.7956], ["Ga", 0.1293, 0.9479, 0.5514], ["O", 0.7438, 0.8905, 0.8573], ["Si", 0.9707, 0.3259, 0.583], ["Ga", 0.3477, 0.0958, 0.704], ["O", 0.3169, 0.9418, 0.7114], ["Ga", 0.3761, 0.4205, 0.5028], ["Ga", 0.3582, 0.8531, 0.5948], ["Si", 0.7355, 0.4058, 0.5919], ["O", 0.5275, 0.2373, 0.5101], ["Si", 0.5496, 0.6985, 0.5775], ["Ga", 0.3353, 0.8266, 0.6756], ["Ga", 0.3961, 0.8806, 0.5136], ["O", 0.241, 0.5302, 0.6216], ["O", 0.7398, 0.4817, 0.9418], ["O", 0.9051, 0.0139, 0.9203], ["Si", 0.507, 0.4317, 0.8698], ["O", 0.4952, 0.0225, 0.524], ["O", 0.8639, 0.7874, 0.486], ["Ga", 0.7126, 0.9031, 0.5876], ["Ga", 0.1589, 0.3974, 0.6386], ["Si", 0.8833, 0.9002, 0.5111], ["O", 0.1136, 0.9519, 0.6049], ["Ga", 0.3852, 0.229, 0.6221], ["O", 0.2665, 0.7702, 0.6293], ["O", 0.6067, 0.2233, 0.6994], ["Ga", 0.3037, 0.3465, 0.9314], ["Ga", 0.9798, 0.8844, 0.612], ["Ga", 0.9461, 0.5451, 0.7286], ["Si", 0.6516, 0.2716, 0.5269], ["O", 0.4271, 0.9509, 0.8028], ["O", 0.6226, 0.6255, 0.9845], ["O", 0.4674, 0.6368, 0.6088], ["O", 0.3948, 0.7344, 0.7988], ["O", 0.3702, 0.9491, 0.9597], ["O", 0.3311, 0.1154, 0.493], ["O", 0.5817, 0.7424, 0.838], ["Si", 0.7051, 0.7593, 0.8627], ["Ga", 0.6943, 0.2383, 0.8407], ["O", 0.5589, 0.0312, 0.7428], ["Ga", 0.6482, 0.0381, 0.5145], ["O", 0.9625, 0.8468, 0.9704], ["Ga", 0.9535, 0.3126, 0.8582], ["Si", 0.6131, 0.5869, 0.4981], ["O", 0.724, 0.7924, 0.7608], ["Ga", 0.1862, 0.6817, 0.7449], ["O", 0.8569, 0.4049, 0.5641], ["O", 0.5832, 0.6086, 0.544], ["Si", 0.7023, 0.6633, 0.7438], ["O", 0.2463, 0.2128, 0.9086], ["Ga", 0.0994, 0.5668, 0.9311], ["Ga", 0.6338, 0.597, 0.9305], ["O", 0.2182, 0.4696, 0.942], ["O", 0.7175, 0.5255, 0.6127], ["O", 0.3992, 0.3526, 0.8865], ["O", 0.6383, 0.0365, 0.6026], ["O", 0.8256, 0.6116, 0.7583], ["O", 0.4359, 0.7369, 0.9551], ["O", 0.868, 0.3662, 0.9823], ["Ga", 0.967, 0.7143, 0.6722], ["Ga", 0.7477, 0.2691, 0.6795], ["Ga", 0.3995, 0.5203, 0.6348], ["O", 0.3571, 0.3842, 0.4499], ["Si", 0.1118, 0.8576, 0.8047], ["O", 0.3078, 0.7418, 0.4973], ["Ga", 0.8119, 0.9811, 0.6777], ["O", 0.9237, 0.1985, 0.5846], ["Ga", 0.3696, 0.8604, 0.7602], ["Ga", 0.4931, 0.0937, 0.7899], ["O", 0.4522, 0.3658, 0.6382], ["Ga", 0.9068, 0.2803, 0.7714], ["Si", 0.3754, 0.8392, 0.9312], ["O", 0.1569, 0.9516, 0.4948], ["O", 0.7923, 0.6814, 0.837], ["O", 0.122, 0.6386, 0.9807], ["O", 0.2457, 0.8034, 0.9191], ["O", 0.1781, 0.5706, 0.7795], ["O", 0.4759, 0.5389, 0.6829], ["O", 0.1111, 0.0129, 0.9444], ["Ga", 0.7922, 0.1338, 0.6038], ["O", 0.4016, 0.3575, 0.7231], ["O", 0.0675, 0.2502, 0.9575], ["Ga", 0.5053, 0.6261, 0.8102], ["O", 0.9988, 0.7873, 0.7927], ["O", 0.6151, 0.3517, 0.8628], ["Ga", 0.8391, 0.4321, 0.5048], ["O", 0.1425, 0.6185, 0.4726], ["O", 0.6391, 0.0693, 0.4603], ["O", 0.4415, 0.8618, 0.8901], ["O", 0.6593, 0.7635, 0.5957], ["O", 0.0504, 0.6625, 0.7159], ["O", 0.8082, 0.2451, 0.7324], ["O", 0.4114, 0.9011, 0.4594], ["O", 0.0378, 0.8485, 0.8965], ["Ga", 0.5842, 0.1129, 0.9209], ["O", 0.0095, 0.3827, 0.6251], ["O", 0.0695, 0.3916, 0.8376], ["O", 0.4403, 0.8904, 0.6393], ["O", 0.3178, 0.7041, 0.7125], ["O", 0.293, 0.5289, 0.5252], ["O", 0.741, 0.2976, 0.6216], ["O", 0.3345, 0.2934, 0.5312], ["Ga", 0.6858, 0.1378, 0.7424], ["O", 0.842, 0.9653, 0.6089], ["O", 0.9156, 0.0076, 0.4828], ["O", 0.5187, 0.4882, 0.4842], ["O", 0.6691, 0.9857, 0.938], ["O", 0.9214, 0.8636, 0.6689], ["O", 0.5015, 0.81, 0.7268], ["O", 0.2376, 0.2814, 0.6115], ["O", 0.1349, 0.1373, 0.4558], ["O", 0.3773, 0.3453, 0.979], ["O", 0.9656, 0.428, 0.4779], ["O", 0.4607, 0.0973, 0.8925], ["O", 0.5244, 0.5295, 0.9023], ["O", 0.8362, 0.2894, 0.8209], ["Ga", 0.8554, 0.7461, 0.7953], ["O", 0.957, 0.5177, 0.9312], ["O", 0.1868, 0.8151, 0.8421], ["O", 0.2156, 0.1549, 0.8277], ["O", 0.1993, 0.8311, 0.7668], ["O", 0.0272, 0.1613, 0.8665], ["O", 0.7039, 0.1338, 0.8816], ["O", 0.218, 0.3343, 0.7626], ["O", 0.738, 0.3095, 0.4911], ["O", 0.6844, 0.4198, 0.6894], ["Si", 0.0828, 0.1221, 0.8227], ["Ga", 0.3657, 0.1964, 0.8716], ["O", 0.2927, 0.9248, 0.5536], ["O", 0.1925, 0.4236, 0.6906], ["O", 0.0756, 0.9875, 0.8129], ["O", 0.0718, 0.3473, 0.5518], ["O", 0.4354, 0.1155, 0.6581], ["O", 0.1541, 0.1234, 0.5388], ["Ga", 0.4807, 0.6568, 0.7163], ["O", 0.751, 0.9288, 0.532], ["O", 0.8113, 0.1303, 0.6595], ["Ga", 0.5471, 0.0071, 0.6458], ["O", 0.4256, 0.2159, 0.821], ["Ga", 0.1989, 0.2649, 0.5581], ["O", 0.4689, 0.8001, 0.5577], ["Ga", 0.2985, 0.2263, 0.7897], ["Ga", 0.7707, 0.995, 0.8956], ["Si", 0.4223, 0.1568, 0.529], ["O", 0.8712, 0.327, 0.9023], ["Ga", 0.4471, 0.8367, 0.8394], ["O", 0.7089, 0.1578, 0.5452], ["Ga", 0.5272, 0.3678, 0.6913], ["O", 0.4137, 0.1487, 0.577], ["O", 0.5908, 0.173, 0.9725], ["Si", 0.0014, 0.9259, 0.9342], ["O", 0.6959, 0.7199, 0.9075], ["O", 0.6411, 0.3754, 0.5581], ["Ga", 0.7318, 0.5502, 0.6654], ["O", 0.0271, 0.7205, 0.6221], ["O", 0.5825, 0.6075, 0.7605], ["O", 0.2501, 0.2126, 0.6932], ["O", 0.9734, 0.8863, 0.5478], ["O", 0.6769, 0.6668, 0.6967], ["O", 0.9822, 0.4179, 0.7558]]}, "definitions": "The barrier for holes is the channel's valence edge less the insulator's, and that for electrons is the insulator's conduction edge less the channel's. By our own rule, the glass's valence edge passes over one filled level for every 20 anions, which in oxides usually puts it 0.2 to 0.7 eV under the highest, and with nitrogen can put it further. Its conduction edge passes over up to as many empty levels that are spread over fewer than ten atoms.", "run_times": ["r²SCAN and HSE06 on the channel's crystal in our DFT code (8 atoms): 279 s on 16 vCPUs (AMD EPYC).", "melt, quench and vibrations of the glass with PET-MAD, 6 runs (122 atoms): 1,129 to 1,487 s each on 4 vCPUs (Intel Xeon).", "r²SCAN relaxation of the glass in our DFT code, 6 runs (122 atoms): 143 to 1,063 s each on 16 vCPUs (AMD EPYC, Intel Xeon).", "levels of the glass in our DFT code, once with HSE06 and twice with dielectric-dependent PBE0, 6 runs (122 atoms): 358 to 1,308 s each on 16 vCPUs (AMD EPYC, Intel Xeon).", "melt and quench of the insulator on the channel with PET-MAD, 10 runs (267 atoms): 806 to 2,492 s each on 16 vCPUs (AMD EPYC, Intel Xeon).", "r²SCAN relaxation of the stack in our DFT code, 10 runs (267 atoms): 362 to 891 s each on 16 vCPUs (AMD EPYC, Intel Xeon)."]}